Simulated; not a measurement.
{"formula": "MgSn2O3", "space_group": "Pnma", "property": "surface energy and band edges", "of": {"face": "(0 0 1)", "termination": "Sn, with O at 0.78 Å beneath it as cut"}, "method": {"name": "r²SCAN on a slab, with HSE06 for the band edges that are marked so", "program": "dft", "known_error": "In our tests on ten faces, ionisation energies were on average 0.4 eV off in HSE06 and 0.8 in r²SCAN, and up to 1.1 and 1.7 too low (MgO), and seven faces' affinities 0.3 and 0.4 eV off on average, and up to 0.9 and 1.2; the surface energy is untested."}, "notes": ["The cut parts a slightly buckled plane of atoms, and a face that ends in the whole plane can have very different values.", "The cut breaks 8.8 Sn–O (2.21 Å) bonds per nm², for the two new faces together.", "The slab is bare and stoichiometric. A learned potential (PET-OMat) chose its cut and starting positions, from which r²SCAN relaxed it, with its middle held. A reconstruction may have been missed.", "The values leave out spin–orbit coupling.", "The remaining notes are on the crystal's structure and ground state.", "The gap in r²SCAN is typically 20 to 30% too narrow, by our tests."], "values": {"surface_energy_J_per_m2": 0.52, "ionisation_energy_eV": 4.63, "electron_affinity_eV": 3.35, "ionisation_energy_hse06_eV": 4.77, "electron_affinity_hse06_eV": 3.15, "gap_at_face_eV": 1.28, "tensile_surface_stress_averaged_over_directions_N_per_m": 1.2, "outer_atoms_move_out_from_slab_middle_A": {"Sn": -0.2}}, "structure": {"cell": {"a": 6.298, "b": 3.62, "c": 16.485}, "sites": [["Mg", "4c", 0.2205, 0.25, 0.1681], ["Sn", "4c", 0.2677, 0.25, 0.5037], ["Sn", "4c", 0.3571, 0.25, 0.8326], ["O", "4c", 0.0409, 0.25, 0.2675], ["O", "4c", 0.088, 0.25, 0.0513], ["O", "4c", 0.1771, 0.25, 0.6346]], "relaxed_in": "r²SCAN", "starting_structure": "a calculated one from the Open Quantum Materials Database", "slab": {"atoms": 48, "thickness_A": 33.0, "surface_cell": {"a": 3.62, "b": 6.3, "gamma": 90.0}}}, "ground_state": {"method": "r²SCAN", "program": "dft", "energy_above_hull_meV_per_atom": 101, "magnetic_order": "none"}, "notes_on_the_results": {"notes": ["Another cut of this face gives 0.46 J/m², as the mean of its two sides."]}, "run_times": {"this_property": ["The learned potential PET-OMat, first guess at the structure, which DFT may not use (24 atoms): 8 s on 4 vCPUs (Intel Xeon).", "The learned potential PET-OMat, screening and relaxations of candidate slabs, 4 runs: from 2.1 min (at most 128 atoms, 1 face) to 10 min (at most 128 atoms, 13 faces) on 16 vCPUs (AMD EPYC), summing to 19 min.", "r²SCAN single point, 13 runs: from 13 s (48 atoms, 24 k-points) to 83 s (144 atoms, 6 k-points, cell with vacuum) on 16 vCPUs (AMD EPYC), summing to 7.8 min.", "r²SCAN single point, 6 runs: from 17 s (24 atoms, 8 k-points, cell with vacuum) to 42 s (24 atoms, 96 k-points) on 4 vCPUs (AMD EPYC), summing to 2.7 min.", "r²SCAN single point, 4 runs (24 atoms): from 19 s (48 k-points) to 32 s (24 k-points, cell with vacuum) on 4 vCPUs, summing to 93 s.", "r²SCAN single point (48 atoms, 12 k-points, cell with vacuum): 29 s on 16 vCPUs (Intel Xeon).", "r²SCAN relaxation in a fixed cell, 2 runs (24 atoms, 15 k-points, cell with vacuum, 6 steps): 8 to 20 s each on 16 vCPUs (Intel Xeon).", "r²SCAN relaxation in a fixed cell (48 atoms, 5 k-points, cell with vacuum, 6 steps): 4 s on one H100 GPU.", "r²SCAN relaxation in a fixed cell, 9 runs (cell with vacuum): from 17 s (48 atoms, 15 k-points, 4 steps) to 93 s (144 atoms, 3 k-points, 7 steps) on 16 vCPUs (AMD EPYC), summing to 6.1 min.", "r²SCAN single point with band energies, 6 runs (cell with vacuum): from 42 s (48 atoms, 24 k-points, bands at 26 k-points) to 3.5 min (144 atoms, 6 k-points, bands at 17 k-points) on 16 vCPUs (AMD EPYC), summing to 9.9 min.", "r²SCAN single point with band energies, 2 runs (24 atoms, bands at 1 k-point): 15 s (24 k-points) and 22 s (64 k-points) on 4 vCPUs (AMD EPYC).", "HSE06 single point with band energies (24 atoms, 64 k-points, bands at 1 k-point): 84 s on 32 vCPUs (Intel Xeon).", "HSE06 single point, 6 runs (cell with vacuum): from 24 s (24 atoms, 8 k-points) to 2.3 min (96 atoms, 2 k-points) on 16 vCPUs (AMD EPYC), summing to 7.8 min.", "Together these used 15 vCPU-hours and 4 s of an H100.", "These runs were for 6 cuts of its faces together."]}}